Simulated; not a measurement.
{"formula": "LiYbW2O8", "space_group": "P2/c", "property": "a calculation that gave no result", "of": "the electronic and static permittivities, Born charges and optical vibrations at Γ", "method": {"name": "the dielectric response, starting from the crystal as relaxed in r²SCAN", "program": "our DFT code", "in_general": "Perturbation theory gives the electronic permittivity and, except in most magnets, the Born charges. Where it can't take the ground state's functional, another stands in. Harmonic vibrations give the ions' part. Against measurements, r²SCAN's electronic permittivity was typically 5% off (HSE06's 2%), at worst 31% high or 66% low, and the top frequency 3%. Across 120 crystals, r²SCAN's static permittivity was typically 4% off below 20, and 21% above. Our DFT code gives the electrons' response and force constants. A repeat uses VASP. Our own scripts take slopes where runs give only forces or Berry phases, impose symmetry and sum rules, find the modes, and apply Gonze and Lee's formulas."}, "notes": ["Its times may leave out other runs that it had begun."], "structure": {"cell": {"a": 4.964, "b": 5.864, "c": 10.838, "beta": 114.73}, "sites": [["Li", "2e", 0, 0.2304, 0.25], ["Yb", "2f", 0.5, 0.8161, 0.25], ["W", "4g", 0.2654, 0.32, 0.0159], ["O", "4g", 0.1552, 0.3935, 0.5976], ["O", "4g", 0.2267, 0.1261, 0.1336], ["O", "4g", 0.282, 0.1356, 0.8876], ["O", "4g", 0.3466, 0.407, 0.3881]], "relaxed_in": "r²SCAN", "starting_structure": "a calculated one from the Materials Project"}, "notes_on_the_results": {"notes": ["The electrons did not reach self-consistency."]}, "run_times": {"this_calculation": ["Our DFT code, r²SCAN single point with Berry-phase polarisation, 14 runs (24 atoms, 224 k-points, spin-polarised): 6.4 to 12 min each on 16 vCPUs (AMD EPYC), summing to 2.1 h.", "Our DFT code, r²SCAN single point with Berry-phase polarisation, with its SCF unconverged, 16 runs (24 atoms, 224 k-points, spin-polarised): 6.0 to 13 min each on 16 vCPUs, summing to 2.4 h.", "Together these used 72 vCPU-hours."]}}